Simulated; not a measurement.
{"material": "monolayer WSSe (S side down) on NbS₂", "family": "contacts to monolayer semiconductors", "design": {"channel": "S-down-WSSe", "contact": "NbS2", "face": null}, "system": "monolayer WSSe (S side down) on NbS₂", "channel": "WSSe (S side down)", "contact": "NbS₂", "contact_structure": "2H", "contact_face": "(0001)", "method": "One unstrained sheet on a slab of the contact, relaxed in r²SCAN+rVV10 by our DFT code, with 0.1 eV of Gaussian smearing, from a structure that the learned potential PET-MAD had chosen and relaxed. The free sheet's HSE06 band edges, with spin–orbit shifts from r²SCAN in VASP, are placed by the electrostatic potential at the sheet's innermost atoms. The values are the cells' weighted mean.", "check_against_measurements": {"summary": "Against published spectra of 18 monolayers on clean conductors (such as those of Bruix et al.), hole barriers were 0.20 eV off (root mean square, and 0.64 at worst), and the change from one channel to another 0.13 eV off, while three monolayer transistors' electron barriers (Xing et al. and Liu et al.) were 0.16 to 0.63 eV under the calculated ones. The change from one contact to another is much less sure: in those spectra it was 0.23 eV off, no better than predicting no change (0.20), and in devices, mostly of thicker flakes that were calculated as one sheet, it was 0.34 eV off against 0.42, a gain that rests on one laboratory's series, with only 5 of 14 large calculated changes measured at half their size or more. One more measured contact gave no result, as its relaxation didn't settle. A later comparison, with one spectrum each of MoSSe, WSSe, PtTe₂, phosphorene, arsenene and PbI₂ (such as that of Sakano et al.), was worse: their hole barriers were 0.38 eV off (0.73 for phosphorene), and a change of channel 0.41 eV, against 0.73 for predicting none. Beyond those, only the dichalcogenides of Mo and W, PtSe₂, InSe and GaSe were compared. The other properties, the metallic compounds and most of the other contacts weren't.", "properties": {"electron barrier": {"bar": "missed, with an error of 0.23 eV in a change of contact in spectra, against 0.20 for predicting no change, though it met the bar in devices and, over all the spectra, for a change of channel", "least_change_taken_as_resolved": "0.45 eV"}, "hole barrier": {"bar": "missed, with an error of 0.23 eV in a change of contact in spectra, against 0.20 for predicting no change, though it met the bar in devices and, over all the spectra, for a change of channel", "least_change_taken_as_resolved": "0.45 eV"}}, "failed": {"a barrier's change between two contacts, against spectra": "an error in a change of 0.23 eV, against a bar of 0.40 and 0.20 for predicting no change, though it beat that against devices"}}, "limits": "This is an ideal, clean and static contact to an undoped sheet, unlike a metal that is evaporated straight onto one. The free sheet's edges are moved rigidly, which leaves out the contact's screening of the gap and the mixing of their states. Barriers read from transistors can be far lower. Only pure Fe, Co and Ni have spin, and no charge density wave is looked for, though a contact's free top layer can relax into one. The sheet can shift one thin slab's work function by up to about 0.3 eV.", "notes": ["its edges are moved with the potential at its middle, so once carriers enter a band that lies on one side, the barriers can be off by about 0.3 eV"], "definitions": "The electron barrier is the sheet's conduction edge less the Fermi level, and the hole barrier the Fermi level less its valence edge. The spacing is between the two facing planes of atoms. The work of separation parts the two without letting either relax.", "free_sheet": {"structure": "Janus 2H", "lattice_A": [3.233, 3.233], "ionisation_energy_eV": 5.964, "electron_affinity_eV": 4.034}, "values": {"electron_barrier_eV": 1.77, "hole_barrier_eV": 0.16, "work_function_of_slab_underside_eV": 6.297, "vacuum_level_change_on_adding_sheet_eV": -1.197, "rigid_work_of_separation_J_per_m2": 0.322, "spacing_between_outer_planes_A": 3.214}, "cells": [{"contact_thickness": "2 layers", "contact_strains": [0.0078, 0.0078], "area_A2": 117.67, "weight": 0.803, "values": {"electron_barrier_eV": 1.77, "hole_barrier_eV": 0.16, "work_function_of_slab_underside_eV": 6.312, "vacuum_level_change_on_adding_sheet_eV": -1.212, "rigid_work_of_separation_J_per_m2": 0.304, "spacing_between_outer_planes_A": 3.264}, "largest_force_eV_per_A": 0.031, "structure_from_learned_potential": {"cell_A": [[-3.233, 11.199, 0.0], [-8.082, -8.4, 0.0], [0.0, 0.0, 29.767]], "symbols": ["W", "S", "Se", "W", "S", "Se", "W", "S", "Se", "W", "S", "Se", "W", "S", "Se", "W", "S", "Se", "W", "S", "Se", "W", "S", "Se", "W", "S", "Se", "W", "S", "Se", "W", "S", "Se", "W", "S", "Se", "W", "S", "Se", "S", "S", "S", "S", "S", "S", "S", "S", "S", "S", "S", "S", "Nb", "Nb", "Nb", "Nb", "Nb", "Nb", "Nb", "Nb", "Nb", "Nb", "Nb", "Nb", "S", "S", "S", "S", "S", "S", "S", "S", "S", "S", "S", "S", "S", "S", "S", "S", "S", "S", "S", "S", "S", "S", "S", "S", "Nb", "Nb", "Nb", "Nb", "Nb", "Nb", "Nb", "Nb", "Nb", "Nb", "Nb", "Nb", "S", "S", "S", "S", "S", "S", "S", "S", "S", "S", "S", "S"], "positions_A": [[-6.705, -5.349, 21.06], [-6.699, -3.487, 19.527], [-6.701, -3.482, 22.757], [-8.318, -2.555, 21.06], [-8.317, -0.692, 19.529], [-8.315, -0.686, 22.757], [-9.931, 0.248, 21.062], [-9.932, 2.115, 19.529], [-9.934, 2.117, 22.759], [-5.086, -2.549, 21.057], [-5.085, -0.683, 19.526], [-5.088, -0.684, 22.755], [-6.704, 0.249, 21.056], [-6.708, 2.121, 19.532], [-6.707, 2.114, 22.759], [-8.322, 3.053, 21.061], [-8.318, 4.924, 19.534], [-8.322, 4.919, 22.761], [-3.471, 0.247, 21.059], [-3.478, 2.114, 19.537], [-3.472, 2.112, 22.762], [-5.091, 3.048, 21.067], [-5.086, 4.919, 19.55], [-5.088, 4.916, 22.767], [-6.704, 5.854, 21.068], [-6.691, 7.72, 19.536], [-6.703, 7.722, 22.762], [-0.236, 0.248, 21.06], [-0.238, 2.111, 19.53], [-0.236, 2.114, 22.759], [-1.856, 3.043, 21.064], [-1.855, 4.904, 19.541], [-1.849, 4.912, 22.764], [-3.468, 5.847, 21.071], [-3.459, 7.709, 19.542], [-3.465, 7.718, 22.765], [-5.081, 8.65, 21.064], [-5.08, 10.513, 19.53], [-5.085, 10.517, 22.759], [-0.103, 0.041, 16.267], [-1.719, 5.663, 16.237], [-2.512, 2.385, 16.25], [-3.339, -0.9, 16.254], [-4.152, -4.173, 16.242], [-4.16, 7.974, 16.237], [-4.941, 4.704, 16.223], [-5.739, 1.436, 16.248], [-6.568, -1.82, 16.252], [-7.373, -5.085, 16.261], [-8.171, 3.763, 16.256], [-8.991, 0.514, 16.257], [-1.982, 0.506, 14.711], [-3.6, 6.112, 14.681], [-4.398, 2.834, 14.689], [-5.214, -0.43, 14.696], [-6.029, -3.694, 14.699], [-2.802, -2.763, 14.692], [-6.836, 5.166, 14.69], [-7.636, 1.902, 14.704], [-8.448, -1.352, 14.695], [-1.17, 3.779, 14.702], [-6.832, -6.962, 14.718], [-2.794, 9.376, 14.707], [-0.1, 0.04, 13.166], [-1.711, 5.639, 13.146], [-2.514, 2.367, 13.154], [-3.33, -0.893, 13.154], [-4.148, -4.167, 13.148], [-4.143, 7.979, 13.147], [-4.949, 4.699, 13.14], [-5.757, 1.434, 13.15], [-6.566, -1.83, 13.152], [-7.373, -5.104, 13.16], [-8.19, 3.763, 13.158], [-8.994, 0.51, 13.156], [-1.347, -1.4, 10.098], [-2.964, 4.2, 10.098], [-3.772, 0.933, 10.098], [-4.58, -2.333, 10.098], [-5.388, -5.6, 10.098], [-5.388, 6.533, 10.098], [-6.197, 3.266, 10.098], [-7.005, 0.0, 10.098], [-7.813, -3.266, 10.098], [-0.539, 1.867, 10.098], [-9.43, 2.333, 10.098], [-2.155, 7.466, 10.098], [-1.886, 0.467, 8.555], [-3.502, 6.066, 8.555], [-4.311, 2.8, 8.555], [-5.119, -0.467, 8.555], [-5.927, -3.733, 8.555], [-2.694, -2.8, 8.555], [-6.735, 5.133, 8.555], [-7.544, 1.867, 8.555], [-8.352, -1.4, 8.555], [-1.078, 3.733, 8.555], [-6.735, -7.0, 8.555], [-2.694, 9.333, 8.555], [-1.347, -1.4, 7.0], [-2.964, 4.2, 7.0], [-3.772, 0.933, 7.0], [-4.58, -2.333, 7.0], [-5.388, -5.6, 7.0], [-5.388, 6.533, 7.0], [-6.197, 3.266, 7.0], [-7.005, 0.0, 7.0], [-7.813, -3.266, 7.0], [-0.539, 1.867, 7.0], [-9.43, 2.333, 7.0], [-2.155, 7.466, 7.0]]}, "structure_after_dft": {"cell_A": [[-3.233, 11.199, 0.0], [-8.082, -8.4, 0.0], [0.0, 0.0, 29.767]], "symbols": ["W", "S", "Se", "W", "S", "Se", "W", "S", "Se", "W", "S", "Se", "W", "S", "Se", "W", "S", "Se", "W", "S", "Se", "W", "S", "Se", "W", "S", "Se", "W", "S", "Se", "W", "S", "Se", "W", "S", "Se", "W", "S", "Se", "S", "S", "S", "S", "S", "S", "S", "S", "S", "S", "S", "S", "Nb", "Nb", "Nb", "Nb", "Nb", "Nb", "Nb", "Nb", "Nb", "Nb", "Nb", "Nb", "S", "S", "S", "S", "S", "S", "S", "S", "S", "S", "S", "S", "S", "S", "S", "S", "S", "S", "S", "S", "S", "S", "S", "S", "Nb", "Nb", "Nb", "Nb", "Nb", "Nb", "Nb", "Nb", "Nb", "Nb", "Nb", "Nb", "S", "S", "S", "S", "S", "S", "S", "S", "S", "S", "S", "S"], "positions_A": [[-6.705, -5.349, 20.994], [-6.702, -3.486, 19.462], [-6.699, -3.484, 22.692], [-8.318, -2.556, 20.996], [-8.317, -0.692, 19.466], [-8.312, -0.687, 22.693], [-9.927, 0.249, 20.999], [-9.93, 2.115, 19.464], [-9.932, 2.117, 22.695], [-5.085, -2.548, 20.991], [-5.084, -0.683, 19.458], [-5.086, -0.683, 22.688], [-6.701, 0.25, 20.989], [-6.707, 2.124, 19.467], [-6.707, 2.114, 22.694], [-8.32, 3.054, 20.995], [-8.318, 4.926, 19.47], [-8.323, 4.919, 22.697], [-3.468, 0.246, 20.992], [-3.478, 2.116, 19.473], [-3.473, 2.11, 22.697], [-5.091, 3.05, 21.002], [-5.088, 4.922, 19.488], [-5.09, 4.916, 22.706], [-6.703, 5.855, 21.005], [-6.691, 7.722, 19.476], [-6.702, 7.724, 22.698], [-0.232, 0.248, 20.994], [-0.24, 2.112, 19.465], [-0.235, 2.113, 22.695], [-1.856, 3.042, 21.0], [-1.859, 4.905, 19.482], [-1.848, 4.909, 22.702], [-3.468, 5.846, 21.011], [-3.458, 7.709, 19.485], [-3.462, 7.718, 22.704], [-5.078, 8.651, 21.002], [-5.077, 10.514, 19.466], [-5.083, 10.519, 22.695], [-0.008, 0.0, 16.186], [-1.607, 5.605, 16.202], [-2.407, 2.348, 16.232], [-3.236, -0.952, 16.217], [-4.04, -4.205, 16.226], [-4.071, 7.941, 16.202], [-4.841, 4.658, 16.147], [-5.658, 1.4, 16.214], [-6.471, -1.865, 16.172], [-7.284, -5.121, 16.225], [-8.067, 3.708, 16.22], [-8.887, 0.481, 16.236], [-1.944, 0.494, 14.668], [-3.465, 6.111, 14.645], [-4.274, 2.741, 14.65], [-5.082, -0.43, 14.651], [-5.895, -3.787, 14.658], [-2.714, -2.815, 14.652], [-6.791, 5.159, 14.653], [-7.549, 1.851, 14.661], [-8.405, -1.359, 14.652], [-1.084, 3.728, 14.663], [-6.695, -6.96, 14.675], [-2.665, 9.28, 14.665], [-0.002, 0.003, 13.166], [-1.604, 5.588, 13.104], [-2.405, 2.341, 13.096], [-3.223, -0.946, 13.109], [-4.038, -4.198, 13.086], [-4.059, 7.948, 13.103], [-4.85, 4.662, 13.141], [-5.671, 1.406, 13.106], [-6.469, -1.871, 13.151], [-7.287, -5.131, 13.118], [-8.08, 3.713, 13.115], [-8.888, 0.484, 13.092], [-1.347, -1.4, 10.203], [-2.964, 4.2, 10.203], [-3.772, 0.933, 10.203], [-4.58, -2.333, 10.203], [-5.388, -5.6, 10.203], [-5.388, 6.533, 10.203], [-6.197, 3.266, 10.203], [-7.005, 0.0, 10.203], [-7.813, -3.266, 10.203], [-0.539, 1.867, 10.203], [-9.43, 2.333, 10.203], [-2.155, 7.466, 10.203], [-1.886, 0.467, 8.664], [-3.502, 6.066, 8.664], [-4.311, 2.8, 8.664], [-5.119, -0.467, 8.664], [-5.927, -3.733, 8.664], [-2.694, -2.8, 8.664], [-6.735, 5.133, 8.664], [-7.544, 1.867, 8.664], [-8.352, -1.4, 8.664], [-1.078, 3.733, 8.664], [-6.735, -7.0, 8.664], [-2.694, 9.333, 8.664], [-1.347, -1.4, 7.112], [-2.964, 4.2, 7.112], [-3.772, 0.933, 7.112], [-4.58, -2.333, 7.112], [-5.388, -5.6, 7.112], [-5.388, 6.533, 7.112], [-6.197, 3.266, 7.112], [-7.005, 0.0, 7.112], [-7.813, -3.266, 7.112], [-0.539, 1.867, 7.112], [-9.43, 2.333, 7.112], [-2.155, 7.466, 7.112]]}}, {"contact_thickness": "2 layers", "contact_strains": [-0.0317, -0.0317], "area_A2": 9.05, "weight": 0.197, "values": {"electron_barrier_eV": 1.772, "hole_barrier_eV": 0.158, "work_function_of_slab_underside_eV": 6.237, "vacuum_level_change_on_adding_sheet_eV": -1.133, "rigid_work_of_separation_J_per_m2": 0.396, "spacing_between_outer_planes_A": 3.012}, "largest_force_eV_per_A": 0.003, "structure_from_learned_potential": {"cell_A": [[3.233, 0.0, 0.0], [-1.616, 2.8, 0.0], [0.0, 0.0, 29.805]], "symbols": ["W", "S", "Se", "S", "Nb", "S", "S", "Nb", "S"], "positions_A": [[1.618, -0.934, 21.107], [1.62, 0.931, 19.579], [1.618, 0.933, 22.805], [0.008, 0.005, 16.445], [1.624, 0.935, 14.851], [0.005, 0.0, 13.262], [0.0, 1.867, 10.181], [1.616, 0.933, 8.594], [0.0, 1.867, 7.0]]}, "structure_after_dft": {"cell_A": [[3.233, 0.0, 0.0], [-1.616, 2.8, 0.0], [0.0, 0.0, 29.805]], "symbols": ["W", "S", "Se", "S", "Nb", "S", "S", "Nb", "S"], "positions_A": [[1.621, -0.932, 20.957], [1.621, 0.935, 19.432], [1.621, 0.935, 22.657], [-0.001, -0.001, 16.419], [1.615, 0.932, 14.83], [-0.001, -0.001, 13.245], [0.0, 1.867, 10.342], [1.616, 0.933, 8.762], [0.0, 1.867, 7.167]]}}], "notes_on_the_results": {"notes": ["in the first cell, the contact's top layer has distorted, by up to 0.07 Å, as in a charge density wave that fits this cell or by the sheet's pull, while the slab's bottom was held flat, so the barriers and the step in the vacuum level include any change that this makes in the contact", "the sheet is polar, so its ionisation energy and affinity are those of the side that faces the contact; on the free sheet's far side the vacuum level differs from that side's by −0.71 eV, in r²SCAN"]}, "run_times": ["starting structure from the learned potential PET-MAD, 2 runs (9 to 111 atoms): 16 to 48 s each on 16 vCPUs (AMD EPYC).", "r²SCAN+rVV10 relaxation in our DFT code (111 atoms): 1,313 s on 60 vCPUs (Intel Xeon).", "r²SCAN+rVV10 single point in our DFT code (111 atoms): 141 s on 60 vCPUs (Intel Xeon).", "r²SCAN+rVV10 single points on the whole and its two parts in our DFT code (111 atoms): 239 s on 60 vCPUs (AMD EPYC).", "r²SCAN+rVV10 relaxation in our DFT code (9 atoms): 61 s on 16 vCPUs (Intel Xeon).", "r²SCAN+rVV10 single point in our DFT code (9 atoms): 23 s on 16 vCPUs (AMD EPYC).", "r²SCAN+rVV10 single points on the whole and its two parts in our DFT code (9 atoms): 37 s on 16 vCPUs (AMD EPYC)."]}